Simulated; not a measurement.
{"formula": "RbY(SO4)2", "space_group": "P-3", "property": "effective masses", "method": {"name": "r²SCAN without spin–orbit coupling or phonons, as the bare bands' conductivity masses, averaged over each edge's carriers at 300 K", "program": "The DFT code and BoltzTraP2 26.3.1", "known_error": "We have no test on bands as narrow as its holes', whose masses depend strongly on the functional, and whose real carriers often hop as small polarons, while in our tests the electrons' masses of 12 semiconductors were 8% off HSE06's."}, "notes": ["A carrier's mass is the harmonic mean over directions.", "The distance to the next band is the least at one k-point, among the states within 0.1 eV of the edge.", "Coordinates of k are in the reciprocal axes of the conventional cell.", "The remaining notes are on the crystal's structure and ground state.", "The gap in r²SCAN is typically 20 to 30% too narrow, by our tests."], "caution": "The crystal's structure or ground state is in some doubt; see the notes after the results.", "values": {"electron_mass_mₑ": 2.6, "electron_masses_by_direction_mₑ": {"in the ab plane": 2.0, "along c": 6.2}, "electron_density_of_states_mass_mₑ": 3.2, "effective_density_of_conduction_states_at_300_K_per_cm3": 1.5e+20, "conduction_bottom_at": "Γ", "distance_to_the_next_conduction_band_eV": 0.13, "hole_mass_mₑ": 10, "hole_masses_by_direction_mₑ": {"in the ab plane": 8.1, "along c": 20}, "hole_density_of_states_mass_mₑ": 19, "effective_density_of_valence_states_at_300_K_per_cm3": 2.1e+21, "valence_top_at": "near k = (0.12, −0.05, 0.22)", "distance_to_the_next_valence_band_eV": 0.0}, "structure": {"cell": {"a": 5.239, "c": 8.319}, "sites": [["Rb", "1a", 0, 0, 0], ["Y", "1b", 0, 0, 0.5], ["S", "2d", "1/3", "2/3", 0.2708], ["O", "2d", "1/3", "2/3", 0.0969], ["O", "6g", 0.1035, 0.376, 0.3345]], "relaxed_in": "r²SCAN", "starting_structure": "a calculated one from the Alexandria database"}, "ground_state": {"method": "r²SCAN", "program": "dft", "energy_above_hull_meV_per_atom": 21, "magnetic_order": "none"}, "notes_on_the_results": {"notes": ["The valence band comes within 0.02 eV of its top at Γ too.", "The remaining notes are on the crystal's structure and ground state.", "The crystal lies 21 meV per atom above another structure of this formula, one built by analogy with a form of RbEuS₂O₈, in space group C2/c."]}, "run_times": {"this_property": ["r²SCAN single point with band energies, 2 runs (12 atoms, 48 k-points): 10 s (bands at 1 k-point) and 12 s (bands at 52 k-points) on 4 vCPUs (Intel Xeon).", "r²SCAN single point with band energies, 4 runs (12 atoms, 48 k-points): from 14 s (bands at 297 k-points) to 25 s (bands at 320 k-points) on 16 vCPUs (Intel Xeon), summing to 69 s.", "BoltzTraP2, band interpolation and Boltzmann transport (12 atoms, 9 bands, 583 irreducible k-points): 7 s on 4 vCPUs (Intel Xeon).", "Together these used 20 vCPU-minutes."]}}